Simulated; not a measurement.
{"formula": "NiRu2Al3", "space_group": "P4/mmm", "property": "Mössbauer parameters", "of": {"nucleus": "99Ru"}, "method": {"name": "r²SCAN", "program": "dft", "known_error": "In our tests its isomer shifts missed 11 measured ones by 0.06 mm/s on average, of a range of 1.9."}, "notes": ["The parameters are for atoms at rest. Velocities are for the γ ray of 89.4 keV. The coupling is eQVzz, for the excited level's tabulated quadrupole moment Q of +231 mb (Stone, IAEA, INDC(NDS)-0833, 2021).", "The isomer shift is against Ru metal, from the density at the nucleus by a straight line that is fitted to the measured shifts of 11 sites. Four of those are complex ions, which we calculated in salts of our own choice. We haven't compared this nucleus's calculated couplings with measured ones."], "caution": "Some of these results are doubtful; see the notes after them.", "values": {"sites": {"Ru": {"isomer_shift_mm_per_s": -0.39, "quadrupole_coupling_mm_per_s": 0.08, "Vzz_1e21_V_per_m2": 1.01, "asymmetry": 0, "Vzz_axis": "along c (towards a neighbouring Ni)"}}}, "structure": {"cell": {"a": 2.976, "c": 8.683}, "sites": [["Ni", "1a", 0, 0, 0], ["Ru", "2g", 0, 0, 0.3258], ["Al", "1d", 0.5, 0.5, 0.5], ["Al", "2h", 0.5, 0.5, 0.1643]], "relaxed_in": "r²SCAN", "starting_structure": "a calculated one from the Open Quantum Materials Database"}, "ground_state": {"method": "r²SCAN", "program": "dft", "energy_above_hull_meV_per_atom": 51, "magnetic_order": "none"}, "notes_on_the_results": {"notes": ["At Ru, a coarser mesh of k-points changes the quadrupole coupling by 0.01 mm/s.", "By Löwdin's projections, Ru's d orbitals hold 7.66 electrons, and dxy + dx²−y² − (dxz + dyz)/2 − dz² is −0.06, with z along the axis of Vzz. These counts move charge from anions to cations, so they compare only between sites with like neighbours, and to about 0.03 electron. A positive imbalance makes Vzz more positive, but uneven p orbitals, which aren't counted, often outweigh it.", "The remaining notes are on the crystal's structure and ground state.", "The crystal lies 51 meV per atom above another structure of this formula, one from Alexandria in space group Cmmm."]}, "run_times": {"this_property": ["r²SCAN single point with electric field gradients (6 atoms, 5,120 k-points): 6 s on 16 vCPUs (AMD EPYC).", "r²SCAN single point with electric field gradients (6 atoms, 2,250 k-points): 18 s on 4 vCPUs (Intel Xeon).", "r²SCAN single point (6 atoms, 1,152 k-points): 15 s on 4 vCPUs (Intel Xeon).", "Together these used 3.8 vCPU-minutes."]}}